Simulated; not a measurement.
{"formula": "Nb2AlC", "space_group": "P6_3/mmc", "property": "lattice thermal conductivity", "of": {"temperature_K": 600}, "method": {"name": "the phonons' Boltzmann equation with three-phonon, four-phonon and isotope scattering but none by electrons, and wave-like tunnelling between branches, on forces from r²SCAN", "program": "The DFT code, phono3py 4.13 and FourPhonon 1.3, with our own scripts for the force constants", "known_error": "In our test on six metals, against the lattice's part in published calculations that have the electrons' scattering, three came within 15% and three were about 2 to 4 times too high, and four carbides and nitrides that we checked for their high values were 4 to 9 times too high."}, "notes": ["The crystal is taken as perfectly ordered, and any mixing of its elements on one kind of site, as in a solid solution, would usually lower the conductivity, and greatly if their masses differ widely.", "The conductivity is a mean over directions, for the perfect lattice as it is at 0 K, whether or not that survives to this temperature.", "The force constants were fitted to the forces in 78 randomly displaced supercells, without the long-range forces of Born charges, which need a gap.", "In r²SCAN the crystal has no gap, or one of under 0.1 eV. Heat that electrons carry, which is most of a good metal's, is left out, and so is their scattering of phonons. In our test, InAs, InSb and black phosphorus, whose calculated gaps are under 0.1 eV, came within 13% of their measured conductivities. Cu, TiC and θ-TaN came within 15% of the lattice's part in published calculations that have that scattering, but W was 4 times as high. Al was about 2 to 3.5 times as high as published even without it.", "The strongest bonds set the cubic forces' share, which says little of a loosely held atom.", "The carriers' medians are weighted by the heat that each mode carries, and that of the free path needn't be the product of the other two. These medians follow whichever modes still carry the heat, so more scattering can raise them.", "Branches are counted from the lowest at each wavevector.", "The phonons' mesh has 1,805 wavevectors, and a listed mode's share of the heat is that of all its equivalent wavevectors together. The modes nearest Γ also stand for the longer waves that the mesh misses, so their shares, and those of the lowest frequencies, depend on the mesh. The four-phonon rates are sampled at random, so the lifetime and share of a mode that is scattered mostly that way can be far off.", "Tunnelling between branches is in the conductivity, and is left out of the shares of the heat and of the medians. Tunnelling isn't calculated again for any figure in grains, with one isotope or without four-phonon scattering.", "The grains' walls are taken to scatter every phonon.", "The heat capacity and the diffusivity too are the vibrations' alone.", "The supercells' electrons are smeared by 0.2 eV, which weakens any anomaly that comes from the Fermi surface.", "Wavevectors q are in the reciprocal axes of the conventional cell."], "caution": "Some of these results are doubtful; see the notes after them.", "values": {"conductivity_W_per_m_K": 18, "conductivity_by_axis_W_per_m_K": {"a": 21, "b": 21, "c": 12}, "isotopically_pure_conductivity_W_per_m_K": 18, "conductivity_in_100_nm_grains_W_per_m_K": 13, "lattice_thermal_diffusivity_mm2_per_s": 6.6, "isochoric_heat_capacity_MJ_per_m3_K": 2.68, "heat_carriers": {"median_free_path_nm": 26, "median_speed_km_per_s": 3.0, "median_lifetime_ps": 9.5, "percent_of_heat_capacity_that_carries_half_the_heat": 5.2}, "frequency_below_which_heat_is_carried_cm-1": {"50%": 153, "90%": 232}, "percent_of_heat_by_frequency_cm-1": {"0 to 50": 12, "50 to 75": 7, "75 to 100": 10, "100 to 125": 10, "125 to 150": 9, "150 to 175": 14, "175 to 200": 13, "200 to 225": 12, "225 to 250": 8, "over 250": 5}, "percent_of_heat_by_branch": {"1": 11, "2": 11, "3": 16, "4": 8, "5": 12, "6": 8, "7 to 24": 35}, "modes_that_carry_the_most_heat": [{"branch": 3, "at": "q = (1/19, 0, 0)", "equivalent_wavevectors": 6, "frequency_cm-1": 46, "speed_km_per_s": 6.9, "lifetime_ps": 40, "percent_of_heat": 2.5}, {"branch": 1, "at": "q = (1/19, 0, 1/5)", "equivalent_wavevectors": 12, "frequency_cm-1": 33, "speed_km_per_s": 4.0, "lifetime_ps": 53, "percent_of_heat": 1.8}, {"branch": 3, "at": "q = (1/19, 0, 1/5)", "equivalent_wavevectors": 12, "frequency_cm-1": 59, "speed_km_per_s": 7.0, "lifetime_ps": 17, "percent_of_heat": 1.7}, {"branch": 2, "at": "q = (1/19, 0, 0)", "equivalent_wavevectors": 6, "frequency_cm-1": 31, "speed_km_per_s": 4.7, "lifetime_ps": 46, "percent_of_heat": 1.3}, {"branch": 2, "at": "q = (1/19, 0, 1/5)", "equivalent_wavevectors": 12, "frequency_cm-1": 36, "speed_km_per_s": 4.4, "lifetime_ps": 32, "percent_of_heat": 1.3}, {"branch": 3, "at": "q = (0, 0, 1/5)", "equivalent_wavevectors": 2, "frequency_cm-1": 33, "speed_km_per_s": 6.9, "lifetime_ps": 82, "percent_of_heat": 1.3}, {"branch": 1, "at": "q = (1/19, 0, 0)", "equivalent_wavevectors": 6, "frequency_cm-1": 28, "speed_km_per_s": 4.2, "lifetime_ps": 53, "percent_of_heat": 1.2}, {"branch": 5, "at": "q = (2/19, 1/19, 1/5)", "equivalent_wavevectors": 24, "frequency_cm-1": 119, "speed_km_per_s": 5.6, "lifetime_ps": 11, "percent_of_heat": 1.0}], "heat_capacity_weighted_anharmonic_linewidth_percent_of_frequency": 0.67, "cubic_forces_at_classical_thermal_displacements_percent_of_harmonic": 17, "four_phonon_percent_of_heat_carrying_phonons_scattering": 21, "tunnelling_percent_of_conductivity": 1}, "structure": {"cell": {"a": 3.104, "c": 13.956}, "sites": [["Nb", "4f", "1/3", "2/3", 0.5894], ["Al", "2c", "1/3", "2/3", 0.25], ["C", "2a", 0, 0, 0]], "relaxed_in": "r²SCAN", "starting_structure": "a calculated one from the Materials Project"}, "ground_state": {"method": "r²SCAN", "program": "dft", "energy_above_hull_meV_per_atom": 1, "magnetic_order": "none"}, "notes_on_the_results": {"notes": ["Its phonons live so long that scattering by electrons, which is left out, may well dominate. So the conductivity may be several times too high, and fall too fast with temperature.", "The conductivity would be 41% higher without four-phonon scattering, and 4% lower in the relaxation-time approximation.", "Our own correction for the longest sound waves, which phono3py's mesh samples poorly, gives 5% of the conductivity.", "A separate calculation of its harmonic spectrum, by frozen waves, found no imaginary mode at its own wavevectors."]}, "run_times": {"this_property": ["Drawing of randomly displaced supercells: 1 s on 4 vCPUs (AMD EPYC).", "r²SCAN single point, 82 runs: from 7 s (24 atoms, 48 k-points) to 82 s (40 atoms, 105 k-points) on 16 vCPUs, summing to 34 min.", "phono3py and FourPhonon, phonon Boltzmann transport with three-phonon scattering and randomly sampled four-phonon processes, after a fit of force constants to given forces (8 atoms, 1,805 three-phonon q-points): 3.5 min on 16 vCPUs (AMD EPYC).", "Together these used 9.9 vCPU-hours."]}}